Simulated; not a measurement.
{"what": "The passage of one Sr atom through monolayer GaSe with no defect.", "series": ["Metals through monolayer GaSe with no defect (the metal changes)", "Sr through openings in monolayer GaSe (the opening changes)", "Sr through sheets with no defect (the sheet changes)"], "method": "Plane-wave PAW DFT in our DFT code, with a smooth cutoff about 450 eV, Gaussian smearing of 0.01 eV, a dipole correction and a search for lower electronic states at each minimum and top. Structures, and every value that names no other method, are from r²SCAN+rVV10 on Γ alone, at its own lattice constant. The values of HSE06+rVV10, rev-vdW-DF2, RPBE are single points at those structures, and not their own minima or saddles. HSE06's rVV10 has our DFT code's own fitted damping. RPBE has no dispersion. Each value under energies includes the change that r²SCAN+rVV10 gave on a Γ-centred 3×3 k-mesh. The periodic cell is neutral, with one guest, and the sheet free-standing, with no substrate, metal film or field. Energies are static, with no zero-point or thermal terms, and with collinear spin and no spin–orbit coupling.", "search": "The learned potential PET-MAD-S 1.6 proposed the structures: it dropped the atom on up to ten spots of each face (or of one, where they're alike) and put it at 16 random places in the sheet, all within 2.8 Å of the cell's middle, and relaxed 3 ways through, of which 1 had its minima relaxed in DFT. The minima and tops given here were then relaxed in r²SCAN+rVV10, with every atom free and the cell fixed, the tops by a climbing elastic band. The atom was also dropped on any of the usual sites that those lacked in r²SCAN+rVV10 itself. The path is the lowest over all those hops, which may be joined through copies by symmetry. Hops that looked far lower than the highest weren't climbed. No path was tried on which the atom stays behind in place of one of the sheet's, so a lower route may exist. The landings and the path were chosen on the coarser k-mesh. In choosing the deepest minimum, one more within 0.15 eV of the lowest was also compared on the finer one.", "lab_check": "The barriers are unchecked, as we found no measured one for a metal's passage through a known opening. Against related measurements, mostly on supported sheets or bulk crystals, r²SCAN+rVV10 missed two of our marks. Taking a top under the free atom's energy plus 0.3 eV as passable, it gave 4 of 5 reported outcomes (3 of them inferred with DFT's help), but not the only one that was blocked, Au at bilayer silica. For K on graphene it gave a binding 46% (0.46 eV) stronger, and a height just over 7% lower, than those on graphite, against marks of 25% and 7%. It met our marks on 6 bond lengths in graphene's holes (1.2% off on average; 4 are EXAFS fits of N-doped carbon powders) and on adatoms' sites and magnetism (5 of 6 right, but not Co's site).", "known_errors": "The search can miss a lower path or minimum. A second one, with other random starts and twice the effort, moved 5 of 58 random cases' barriers by over 0.1 eV: one down by 0.4 eV (53%), and four up by 8 to 14%. Another learned potential led DFT to a barrier over 0.1 eV lower in 2 of 27 (by 4 to 5%), and to such a deeper minimum in 1 of 28 (by 7% of its binding). Cells about twice as large moved 10 barriers by 0.05 eV on average (1.5% of their mean, but 45% of the smallest), and their binding energies by up to 7%, though the cases that depend most on the k-mesh weren't among them. In 4 cases VASP, on the same structures, differed by up to 0.02 eV in the barrier (at most 8%) and up to 0.13 eV in the binding energy (29% of that one).", "definitions": "A minimum counts if the guest has pulled none of the sheet's atoms from its place, or else only where no other was found. A landing is the lowest such one that an atom dropped from that side relaxed into, which can lie within the sheet, or at which the proposed paths stopped at over 2.9 Å from the middle on that side, if the way from there has the same top. A barrier is the path's top over that landing, so it leaves out the energy to get away again afterwards. The binding energy is the free atom's and the empty sheet's, less that of the deepest minimum that counts, which needn't lie on the path. A height is over the sheet's middle plane, as that lies about the atom. The solid metal is fcc Sr. An atom is out of its place if it has lost over half of its bonds or, except at a landing, if the guest has taken its site. Such exchanges weren't searched for, and can lie much deeper.", "empty_sheet": {"cell": "Ga32Se32", "unstrained_lattice_constant_A": 3.751, "faces_are_alike": true, "widest_straight_channel_radius_to_the_nuclei_A": 2.17, "cell_moment_muB": {"r²SCAN+rVV10": 0.0, "HSE06+rVV10": 0.0, "rev-vdW-DF2": 0.0, "RPBE": 0.0}, "highest_filled_and_lowest_empty_level_from_the_upper_vacuum_eV": {"r²SCAN+rVV10": [-6.15, -3.47], "HSE06+rVV10": [-6.45, -3.37]}}, "free_atom_moment_muB": {"r²SCAN+rVV10": 0.0, "HSE06+rVV10": 0.0, "rev-vdW-DF2": 0.0, "RPBE": 0.0}, "energies": {"barrier_from_above_eV": {"r²SCAN+rVV10": 2.11, "HSE06+rVV10": 2.07, "rev-vdW-DF2": 2.02, "RPBE": 2.4}, "binding_energy_eV": {"r²SCAN+rVV10": 1.74, "HSE06+rVV10": 1.55, "rev-vdW-DF2": 1.44, "RPBE": 0.95}, "top_over_the_free_atom_eV": {"r²SCAN+rVV10": 0.37, "HSE06+rVV10": 0.52, "rev-vdW-DF2": 0.58, "RPBE": 1.45}, "deepest_minimum_over_the_solid_metal_eV": {"r²SCAN+rVV10": 0.24}, "top_over_the_solid_metal_eV": {"r²SCAN+rVV10": 2.35}}, "agreement": {"barrier_from_above": "The 4 functionals span 0.38 eV (18% of r²SCAN+rVV10's value), and agree on the sign.", "binding_energy": "The 4 functionals span 0.79 eV (45% of r²SCAN+rVV10's value), and agree on the sign.", "top_over_the_free_atom": "The 4 functionals span 1.08 eV (292% of r²SCAN+rVV10's value), and agree on the sign."}, "rates": {"about": "log₁₀ of the passages a second of an atom at the upper landing, by Arrhenius's law with an assumed, and not calculated, attempt frequency of 10¹³ per second. It leaves out getting away on the far side, and the atom's leaving by easier ways.", "at_100_C": {"r²SCAN+rVV10": -15.5, "HSE06+rVV10": -15.0, "rev-vdW-DF2": -14.3, "RPBE": -19.4, "spread_in_decades": 5.1}, "at_400_C": {"r²SCAN+rVV10": -2.8, "HSE06+rVV10": -2.5, "rev-vdW-DF2": -2.1, "RPBE": -5.0, "spread_in_decades": 2.8}}, "landing_from_above": {"height_A": 4.27, "nearest_neighbours_A": {"Se": [2.85, 2.92, 2.99], "Ga": [3.36]}, "guest_hirshfeld_moment_muB": 0.0, "guest_bader_charge_e": 1.53, "sheet_bonds_opened": ["Ga–Se from 2.46 to 3.37 Å", "Ga–Se from 2.46 to 3.54 Å"], "sheet_bonds_made": ["Ga–Ga from 3.75 to 2.49 Å"], "largest_move_of_a_sheet_atom_A": 1.1, "cell_moment_muB": {"r²SCAN+rVV10": 0.0, "HSE06+rVV10": 0.0, "rev-vdW-DF2": 0.0, "RPBE": 0.0}, "highest_filled_and_lowest_empty_level_from_the_upper_vacuum_eV": {"r²SCAN+rVV10": [-3.99, -2.39], "HSE06+rVV10": [-4.23, -2.4]}}, "top_of_the_path": {"height_A": -0.08, "nearest_neighbours_A": {"Ga": [2.88, 2.91, 2.91, 2.92, 3.05, 3.06], "Se": [3.02, 3.05, 3.11, 3.14, 3.23, 3.25]}, "guest_hirshfeld_moment_muB": 0.0, "guest_bader_charge_e": 1.32, "sheet_bonds_opened": ["Ga–Se from 2.46 to 3.19 Å", "Ga–Se from 2.46 to 3.78 Å"], "largest_move_of_a_sheet_atom_A": 1.33, "cell_moment_muB": {"r²SCAN+rVV10": 0.0, "HSE06+rVV10": 0.0, "rev-vdW-DF2": 0.0, "RPBE": 0.0}, "highest_filled_and_lowest_empty_level_from_the_upper_vacuum_eV": {"r²SCAN+rVV10": [-4.59, -4.32], "HSE06+rVV10": [-4.67, -4.26]}, "energy_of_bending_the_sheet_alone_eV": 3.97}, "path": {"about": "From above to below, in r²SCAN+rVV10, without the finer mesh. Energies count from the landing from above, and the images' include the smearing's entropy.", "steps": [{"minimum_eV": 0.0, "height_A": 4.27, "nearest_neighbours_A": {"Se": [2.85, 2.92, 2.99], "Ga": [3.36]}}, {"hop": "climbed", "top_eV": 1.01, "images_height_A": [4.27, 4.38, 4.69, 4.5, 4.32, 4.66], "images_eV": [0.0, 0.59, 1.01, 0.85, 0.11, 0.88], "images_cell_moment_muB": [0.0, 0.0, 0.0, 0.0, 0.0, 0.0], "its_dips_relaxed": [{"minimum_eV": 0.0, "height_A": 4.26, "nearest_neighbours_A": {"Se": [2.85, 2.92, 2.98], "Ga": [3.37]}}]}, {"minimum_eV": 0.88, "height_A": 4.66, "nearest_neighbours_A": {"Se": [3.13, 3.13, 3.13]}}, {"hop": "climbed", "top_eV": 2.06, "images_height_A": [4.66, 4.15, 4.15, 2.32, 1.05, 0.33, -0.08, -0.22, -0.01], "images_eV": [0.88, 0.4, 0.11, 1.11, 1.19, 1.31, 2.06, 1.3, 1.48], "images_cell_moment_muB": [0.0, 0.0, 0.0, 0.0, 0.0, 0.0, 0.0, 0.0, 0.0], "its_dips_relaxed": [{"minimum_eV": 0.11, "height_A": 4.17, "nearest_neighbours_A": {"Se": [2.82, 2.89, 2.89]}}, {"minimum_eV": 1.3, "height_A": -0.24, "nearest_neighbours_A": {"Ga": [2.83, 2.89, 2.96, 2.96, 3.02, 3.04], "Se": [2.96, 3.02, 3.25, 3.25, 3.28]}}]}, {"minimum_eV": 1.48, "height_A": -0.01, "nearest_neighbours_A": {"Ga": [2.95, 2.95, 2.95, 2.95, 2.96, 2.96], "Se": [3.03, 3.04, 3.12, 3.13, 3.33, 3.33]}}, {"hop": "a copy of another by symmetry", "top_eV": 2.06, "images_height_A": [0.01, 0.22, 0.08, -0.33, -1.05, -2.32, -4.15, -4.15, -4.66], "images_eV": [1.48, 1.3, 2.06, 1.31, 1.19, 1.11, 0.11, 0.4, 0.88], "images_cell_moment_muB": [0.0, 0.0, 0.0, 0.0, 0.0, 0.0, 0.0, 0.0, 0.0], "its_dips_relaxed": [{"minimum_eV": 0.11, "height_A": -4.17, "nearest_neighbours_A": {"Se": [2.82, 2.89, 2.89]}}, {"minimum_eV": 1.3, "height_A": 0.24, "nearest_neighbours_A": {"Ga": [2.83, 2.89, 2.96, 2.96, 3.02, 3.04], "Se": [2.96, 3.02, 3.25, 3.25, 3.28]}}]}, {"minimum_eV": 0.88, "height_A": -4.66, "nearest_neighbours_A": {"Se": [3.13, 3.13, 3.13]}}, {"hop": "a copy of another by symmetry", "top_eV": 1.01, "images_height_A": [-4.66, -4.32, -4.5, -4.69, -4.38, -4.27], "images_eV": [0.88, 0.11, 0.85, 1.01, 0.59, 0.0], "images_cell_moment_muB": [0.0, 0.0, 0.0, 0.0, 0.0, 0.0], "its_dips_relaxed": [{"minimum_eV": 0.0, "height_A": -4.26, "nearest_neighbours_A": {"Se": [2.85, 2.92, 2.98], "Ga": [3.37]}}]}, {"minimum_eV": 0.0, "height_A": -4.27, "nearest_neighbours_A": {"Se": [2.85, 2.92, 2.99], "Ga": [3.36]}}]}, "structures": {"about": "Cartesian positions in Å, from r²SCAN+rVV10, of the guest and of 24 of the sheet's atoms about its way.", "cell": [[15.003, 0.0, 0.0], [-7.501, 12.993, 0.0], [0.0, 0.0, 19.0]], "empty": ["Ga 0.00 2.17 1.22", "Ga 0.00 2.17 -1.22", "Se 1.88 1.08 2.37", "Se 1.88 1.08 -2.37", "Se 0.00 4.33 2.37", "Se 0.00 4.33 -2.37", "Ga 1.88 -1.08 1.22", "Ga 1.88 -1.08 -1.22", "Se 3.75 -2.17 2.37", "Se 3.75 -2.17 -2.37", "Ga 3.75 2.17 1.22", "Ga 3.75 2.17 -1.22", "Se -3.75 -2.17 2.37", "Se -3.75 -2.17 -2.37", "Ga -3.75 2.17 1.22", "Ga -3.75 2.17 -1.22", "Se -1.88 1.08 2.37", "Se -1.88 1.08 -2.37", "Ga 0.00 -4.33 1.22", "Ga 0.00 -4.33 -1.22", "Ga -1.88 -1.08 1.22", "Ga -1.88 -1.08 -1.22", "Se 0.00 -2.17 2.37", "Se 0.00 -2.17 -2.37"], "landing_from_above": ["Sr 1.95 -2.00 4.25", "Ga 0.02 2.15 1.20", "Ga 0.03 2.14 -1.25", "Se 1.91 1.08 2.41", "Se 1.90 1.11 -2.46", "Se 0.07 4.28 2.39", "Se 0.02 4.33 -2.35", "Ga 1.97 -0.97 1.05", "Ga 1.89 -1.04 -1.33", "Se 3.85 -2.09 2.12", "Se 3.78 -2.24 -2.25", "Ga 3.81 2.22 1.22", "Ga 3.75 2.17 -1.23", "Se -3.79 -2.12 2.39", "Se -3.78 -2.19 -2.42", "Ga -3.74 2.16 1.12", "Ga -3.72 2.16 -1.31", "Se -1.88 1.10 2.35", "Se -1.83 1.05 -2.44", "Ga 0.09 -4.36 1.45", "Ga 0.11 -4.45 -1.04", "Ga -2.04 -0.97 1.11", "Ga -1.92 -1.10 -1.29", "Se -0.08 -2.00 2.15", "Se 0.00 -2.27 -2.25"], "top_of_the_path": ["Sr 0.14 -0.08 -0.08", "Ga -0.59 2.71 0.94", "Ga -0.02 2.47 -1.47", "Se 1.82 1.12 2.28", "Se 1.95 1.07 -2.25", "Se 0.00 4.40 2.51", "Se -0.04 4.53 -2.60", "Ga 2.26 -1.16 1.54", "Ga 3.06 -0.69 -0.76", "Se 4.00 -2.28 2.66", "Se 3.85 -2.22 -2.47", "Ga 3.77 2.09 1.23", "Ga 3.86 2.18 -1.18", "Se -3.88 -2.27 2.50", "Se -3.95 -2.28 -2.55", "Ga -3.81 2.18 1.20", "Ga -3.76 2.19 -1.22", "Se -1.90 1.01 2.21", "Se -1.90 1.02 -2.32", "Ga -0.02 -4.39 1.19", "Ga -0.05 -4.33 -1.23", "Ga -2.19 -1.28 1.18", "Ga -2.15 -1.35 -1.37", "Se -0.05 -2.16 2.23", "Se -0.08 -2.17 -2.26"]}, "run_times": ["relaxation with r²SCAN+rVV10 in our DFT code (4 atoms): 10 s on 8 vCPUs (AMD EPYC).", "starting structures, relaxed by the learned potential PET-MAD-S 1.6 (64 atoms): 26 s on 4 vCPUs (AMD EPYC).", "r²SCAN+rVV10 relaxations in our DFT code, with searches for lower electronic states, 10 runs (64 to 65 atoms): 45 to 465 s each on 16 vCPUs (AMD EPYC, AMD EPYC 9755).", "a search for resting places and paths, by the learned potential PET-MAD-S 1.6 (65 atoms): 337 s on 8 vCPUs (AMD EPYC).", "r²SCAN+rVV10 climbing elastic band in our DFT code, with a search for lower electronic states at its top, 2 runs (65 atoms): 1,680 to 2,029 s each on 16 vCPUs (AMD EPYC).", "single points in our DFT code, with searches for lower electronic states, by r²SCAN+rVV10, rev-vdW-DF2, RPBE, 5 runs (1 to 65 atoms): 79 to 467 s each on 16 vCPUs (AMD EPYC, Intel Xeon, Intel Xeon 6975P-C).", "HSE06+rVV10 single point in our DFT code, started from r²SCAN+rVV10's, with searches for lower electronic states, 2 runs (65 atoms): 26 to 35 s each on one H100.", "single points in our DFT code, with searches for lower electronic states, by r²SCAN+rVV10 (64 atoms): 77 s on 16 vCPUs (Intel Xeon).", "HSE06+rVV10 single point in our DFT code, started from r²SCAN+rVV10's, with searches for lower electronic states, 2 runs (1 to 64 atoms): 13 to 24 s each on one H200.", "r²SCAN+rVV10 relaxation of the solid metal in our DFT code (1 atoms): 110 s on 8 vCPUs (AMD EPYC)."]}